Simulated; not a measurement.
{"formula": "FrPH4", "space_group": "Cmcm", "property": "spin–orbit splittings at the band edges", "method": {"name": "r²SCAN with spin–orbit coupling", "program": "dft", "known_error": "In our tests on 11 semiconductors with no atom heavier than tellurium, r²SCAN's split-off energies were typically 5% under the measured ones (in Carrier and Wei, arXiv:cond-mat/0403409), while its gaps are usually too narrow, and its spin splittings have had only one test against measurement (Sakano et al., arXiv:1205.3005)."}, "notes": ["The bands, and so the gap, were made self-consistent with spin–orbit coupling, with no atom moved.", "The crystal has an inversion, which with time reversal keeps every level twofold, so no band's spins are split.", "Coordinates of k are in the reciprocal axes of the conventional cell.", "The remaining notes are on the crystal's structure and ground state.", "Nearly all the compounds of Fr from which the hull is built are copies of like elements' compounds, so a missing competing phase is likelier than usual.", "The gap in r²SCAN is typically 20 to 30% too narrow, by our tests."], "values": {"r²SCAN_gap_without_the_coupling_eV": 2.78, "r²SCAN_gap_with_the_coupling_eV": 2.78, "valence_top_at": "Γ", "conduction_bottom_at": "near k = (0.37, 0.01, 0)", "valence_spin_splitting_meV": 0, "valence_spin_splitting_coefficient_α_eV_Å": 0, "conduction_spin_splitting_meV": 0, "conduction_spin_splitting_coefficient_α_eV_Å": 0}, "structure": {"cell": {"a": 6.582, "b": 10.908, "c": 7.658}, "sites": [["Fr", "4c", 0, 0.1691, 0.25], ["P", "4c", 0, 0.8025, 0.25], ["H", "8f", 0, 0.469, 0.5207], ["H", "8g", 0.157, 0.8928, 0.25]], "relaxed_in": "r²SCAN", "starting_structure": "a guess, made by putting other elements into another crystal's structure, with its cell estimated from like compounds, by learned potentials and a fit to DFT's volumes"}, "ground_state": {"method": "r²SCAN", "program": "dft", "energy_above_hull_meV_per_atom": 14, "magnetic_order": "none"}, "notes_on_the_results": {"notes": ["Without the coupling, neither edge is a threefold level that lies clear of the other bands, so no split-off energy is given."]}, "run_times": {"this_property": ["r²SCAN+SOC single point with band energies (12 atoms, 45 k-points, with a search for the band edges over many further k-points): 1.7 min on 16 vCPUs (Intel Xeon)."]}}